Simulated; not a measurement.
{"formula": "MgCo2Ga", "space_group": "P4/mmm", "property": "optical response and colour of a metal", "method": {"name": "r²SCAN", "program": "our DFT code", "known_error": "In our tests on 21 metals, its reflectance near 633 nm missed the measured one by 4 percentage points in the median, but by 19 to 28 in copper, TiN and AuAl₂, and in an earlier test by 38 in VN."}, "notes": ["The spectrum is that of independent particles, without local fields or spin–orbit coupling. The free electrons' damping isn't calculated, but taken as 0.1 eV. The transitions between bands are smeared by 0.1 eV, and their lifetimes, which would smooth peaks and dips, are left out.", "A reflectance is a flat surface's at normal incidence, and the colour is that of its mirror reflection in daylight. They and ε are means over polarisations. The film is free-standing and has that mean ε, and the sunlight is AM1.5G. The sphere is far smaller than the wavelength, and a value for a range is a mean over photon energy.", "These are the figures of the magnetic order that is given, and can change much with that order. The plasma energy and colour can be far off if the moments are false. Its magnetic order, with its orbitals, has less symmetry than the structure, and so adds to any difference between polarisations. Domains, or warmth, would average that part out.", "The lowest plasmon is taken as the first energy at which ε₁ rises through zero with an ε₂ under 2, or under 5 if that zero is sharp. The strongest peak of energy loss can lie far higher. Over 8 eV ε₁ often grazes zero, so the plasmon can be many eV wide, and another zero could have counted. Its energy hasn't been tested against measurement.", "The remaining notes are on the crystal's structure and ground state.", "r²SCAN puts the magnetic metals Cr, Fe and Co too low in energy beside many of their compounds, so one that has been made can seem unstable, most of all where that element is among its competing phases.", "r²SCAN can give a metal moments that are too large, or that the real one lacks, and can choose the wrong order."], "caution": "The crystal's structure or ground state is in some doubt; see the notes after the results.", "values": {"unscreened_plasma_energy_of_free_electrons_eV": 3.71, "polarisation_of_plasmon_and_onset": "across c", "lowest_plasmon_eV": 16.11, "interband_onset_eV": null, "reflectance_percent": {"450 nm": 52, "550 nm": 52, "633 nm": 52, "650 nm": 52}, "permittivity_at_633_nm": {"ε1": 2.1, "ε2": 19}, "interband_ε2": {"0.5 eV": 33, "0.75 eV": 19, "1 eV": 22, "1.25 eV": 23, "1.5 eV": 26, "2 eV": 19, "3 eV": 11, "5 eV": 9.7}, "colour_CIELAB": {"L*": 77, "a*": -1, "b*": 0, "C*": 1}, "sunlight_absorbed_by_an_opaque_piece_percent": 46, "daylight_through_a_10_nm_film_percent": 23, "width_of_hyperbolic_range_eV": null, "absorption_of_a_small_sphere_in_water_um2_per_um3": {"400 to 700 nm": 16, "700 to 1350 nm": 5.0}, "mean_interband_ε2_from_800_to_2500_nm": 23}, "structure": {"cell": {"a": 2.985, "c": 5.874}, "sites": [["Mg", "1a", 0, 0, 0], ["Co", "2h", 0.5, 0.5, 0.2756], ["Ga", "1b", 0, 0, 0.5]], "relaxed_in": "r²SCAN", "starting_structure": "a calculated one from the Alexandria database"}, "ground_state": {"method": "r²SCAN", "program": "our DFT code", "energy_above_hull_meV_per_atom": 161, "magnetic_order": "antiferromagnetic"}, "repeats": [{"of": "a metal's optical spectrum", "report": ["Where the record gives no value, any figure that this repeat has for it isn't a value either.", "Optical spectrum by independent particles, in VASP with r²SCAN, on the structure that r²SCAN relaxed in our DFT code, without local fields or spin–orbit coupling. It takes from our DFT code what the highest bands add to ε₁. The free electrons' damping isn't calculated, but taken as 0.1 eV. VASP smears the transitions by 0.25 eV, against 0.1 in our DFT code, so more of the lowest ones' absorption can show at 0.5 eV.", "The free electrons' plasma energy is 3.60 eV (4.0 across c and 2.8 along c). The plasmon is given for light polarised across c, where the crystal conducts best. That polarisation's ε₁ first rises through zero at 0.95 eV, but with an ε₂ of 24 that is too damped to count as a plasmon. The lowest zero that is sharp, or has little loss, is the plasmon at 16.41 eV.", "The transitions between bands give a mean ε₂ of 35 at 0.5 eV, 21 at 1 eV, 20 at 2 eV, 12 at 3 eV and 9.6 at 5 eV. For light polarised across c, their ε₂ is already over 1 at 0.3 eV, the lowest energy that is looked at, so no onset is given. A clear window, in which it stays under 1 just above the plasmon, is looked for only where the plasmon lies under 5 eV.", "At 633 nm (1.96 eV) the mean ε is 2.8 + 21i, which carries no surface plasmon at this wavelength, so that the quality −ε₁/ε₂ counts as 0, and a flat surface reflects 52%, as a mean over polarisations. With the polarisation, the reflectance runs from 49 to 55%, a contrast of 6 points.", "It reflects 51% at 450 nm, 52% at 550 nm and 52% at 650 nm. In daylight that is a lightness L* of 77, with a* = 0 (red is positive and green negative) and b* = 1 (yellow is positive and blue negative), for a chroma of 1.", "An opaque piece absorbs 47% of sunlight (AM1.5G), and a free film 10 nm thick, with its ε averaged over directions, would pass 23% of daylight.", "A sphere of it in water, far smaller than the wavelength, has a cross-section for absorption, in μm² for each μm³, of 15 from 400 to 700 nm and 5.1 from 700 to 1350 nm, as means over photon energy. It has no strong, clear peak between 0.5 and 5 eV, but rises to 51 by 5 eV. The sphere's plasmon needs ε₁ near −3.5 and a small ε₂.", "From 800 to 2500 nm the transitions between bands give a mean ε₂ of 24. Within that range their ε₂ is 35 at 0.5 eV, 24 at 0.75 eV, 21 at 1 eV, 23 at 1.25 eV and 24 at 1.5 eV.", "From 2.81 eV to 4.00 eV, ε₁ is negative for one polarisation and positive for another, and that is the widest of several such stretches. But to count as hyperbolic it has to be larger in size than ε₂ in both, and no such range is 0.05 eV wide. Within that stretch it comes nearest at 3.20 eV, where ε is −1.1 + 11i across c and 1.6 + 11i along c.", "These values are from the mean of the spectra on several k-meshes, whose plasma energies are 3.5, 3.6 and 3.7 eV.", "The order of its spins splits polarisations that the printed crystal makes alike, so we don't rely on its contrast or hyperbolic range."]}], "notes_on_the_results": {"notes": ["The free electrons' plasma energy is 3.71 eV (4.1 across c and 2.8 along c). The plasmon is given for light polarised across c, where the crystal conducts best. That polarisation's ε₁ first rises through zero at 0.86 eV, but with an ε₂ of 25 that is too damped to count as a plasmon. The lowest zero that is sharp, or has little loss, is the plasmon at 16.11 eV.", "Up to 8 eV, the mean ε₂ of the transitions between bands has local peaks of 26 at 1.5 eV and 8.3 at 6.4 eV. For light polarised across c, the ε₂ of the transitions between bands is already over 1 at 0.3 eV, the lowest energy that is looked at, so no onset is given. A clear window, in which it stays under 1 just above the plasmon, is looked for only where the plasmon lies under 5 eV.", "At 633 nm, by axis, ε is 3.6 + 18i across c and −0.96 + 21i along c. Depending on the polarisation, the reflectance runs from 47 to 56%, a contrast of 9 points.", "The absorption of a small sphere of it in water has no strong, clear peak between 0.5 and 5 eV, but rises to 50 μm² per μm³ by 5 eV. The sphere's plasmon needs ε₁ near −3.5 and a small ε₂.", "From 2.93 eV to 3.93 eV, ε₁ is negative for one polarisation and positive for another, and that is the widest of several such stretches. But to count as hyperbolic it has to be larger in size than ε₂ in both, and no such range is 0.05 eV wide. Within that stretch it comes nearest at 3.16 eV, where ε is −1.1 + 11i across c and 2.3 + 11i along c.", "The order of its spins splits polarisations that the structure makes alike, so its contrast between polarisations and any hyperbolic range may owe something to that order, and aren't given as values.", "The remaining notes are on the crystal's structure and ground state.", "Another structure of this formula, one built by analogy with a form of MgNi₂Ga, in space group Fm-3m, lies 9 meV per atom below the crystal.", "In its magnetic order, a distortion strains the crystal by up to 2.0%, which is averaged out in the structure that is given."]}, "run_times": {"this_property": ["Our DFT code, r²SCAN single point with independent-particle optics (8 atoms, 2,048 k-points, 112 bands, k·p interpolation between the k-points, spin-polarised): 94 s on 16 vCPUs (AMD EPYC)."]}}